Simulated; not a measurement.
{"formula": "Fe2NiRh9", "space_group": "P4/mmm", "property": "magnetocrystalline anisotropy and orbital moments", "method": {"name": "r²SCAN with spin–orbit coupling, in the projected form, by second variation, summed by tetrahedra", "program": "dft", "known_error": "On 20 ferromagnetic metals in our tests, given their measured structures and orders, it had the measured easy direction for 16 and the anisotropy constant within a factor of two for 10, but another order can reverse its sign. r²SCAN has no unique form for spins that can tilt. On 60 random magnets with small cells, in the DFT code but with smearing, older PAW data and coarser k-meshes, the spin–orbit part in its multicollinear form, which we trust less, differed from the projected form's by a median of 21%, and had the other sign for 6. In the projected form, second variation came within 10% of self-consistent runs for 56 of the 58 of those that had both."}, "notes": ["These values belong to the calculated collinear order, which may well not be the real one, and another order would have others.", "The anisotropy is for 0 K, and includes the dipolar energy. We haven't tested the orbital moments against measurements.", "An element's sites are numbered as they come in the structure.", "The remaining notes are on the crystal's structure and ground state.", "r²SCAN puts the magnetic metals Cr, Fe and Co too low in energy beside many of their compounds, so one that has been made can seem unstable, most of all where that element is among its competing phases.", "r²SCAN can give a metal moments that are too large, or that the real one lacks, and can choose the wrong order."], "caution": "The crystal's structure or ground state is in some doubt; see the notes after the results.", "structure": {"cell": {"a": 3.767, "c": 11.298}, "sites": [["Fe", "2g", 0, 0, 0.3333], ["Ni", "1a", 0, 0, 0], ["Rh", "1c", 0.5, 0.5, 0], ["Rh", "2e", 0, 0.5, 0.5], ["Rh", "2h", 0.5, 0.5, 0.3329], ["Rh", "4i", 0, 0.5, 0.1646]], "relaxed_in": "r²SCAN", "starting_structure": "a calculated one from the Alexandria database"}, "values": {"anisotropy_constant_MJ_per_m3": -0.94, "anisotropy_energy_meV_per_magnetic_atom": -0.31, "easy_plane_at_right_angles_to": "c", "direction_is_clear_of_the_k_point_error": true, "orbital_moments_μB": {"spins along c": {"Fe": 0.057, "Ni": 0.065, "Rh1": 0.024, "Rh3": 0.019, "Rh4": 0.034}, "spins along a": {"Fe": 0.062, "Ni": 0.073, "Rh1": 0.033, "Rh3": 0.021, "Rh4": 0.033}}}, "ground_state": {"method": "r²SCAN", "program": "dft", "energy_above_hull_meV_per_atom": 30, "magnetic_order": "antiferromagnetic", "kind_of_order_is_decided_in_this_method": false}, "notes_on_the_results": {"notes": ["In the calculated order, spins are opposed in 1/5 of the Fe–Fe pairs at 3.77 Å and in none of the Ni–Ni pairs at 3.77 Å. The real crystal's pattern can be another.", "Spin–orbit coupling is added to the collinear state by second variation. In r²SCAN the spin moments within atomic spheres are Fe ±3.36, Ni ±1.01, Rh1 ±0.45, Rh3 ±0.38, Rh4 ±0.48 μB. The magnetic atoms are taken to be those of Fe and Ni.", "The spins lie in the plane at right angles to c. Along c they cost 0.313 meV per magnetic atom more, so K = −0.94 MJ/m³, to within about 0.05 from the k-points and how they are summed.", "In meV per magnetic atom, the energy along a less that along c is made of −0.224 from spin–orbit coupling in second variation with smearing, +0.000 from removing the smearing and −0.088 from the dipolar fields between the atoms (without a sample's shape). Half the change in each element's spin–orbit energy is Fe −0.093, Ni −0.047, Rh −0.075. That splits what two elements cause together equally between them, and would add up to the first part if second order were exact.", "Orbital moments are means over a site's atoms, projected on orthogonalised (Löwdin) atomic orbitals, in second variation, and positive where parallel to the atom's spin.", "The dipolar part is summed over the spin density of the run without spin–orbit coupling. It leaves out each atom's field on itself, taking an atom to be all the points that lie nearest to it. With touching spheres as the atoms, it would be −0.089 meV per magnetic atom, in place of −0.088.", "In its projected form, r²SCAN sees the spin density only along the direction that is being tested, so a tilt of the spins away from that direction has no exchange field.", "The finest k-mesh has 1,296 points. The directions' energies are summed on it by tetrahedra, which have no smearing but converge more slowly with the k-mesh. The density, the spin and orbital moments and the elements' shares have a Gaussian smearing of 0.1 eV. The PAW data and the cutoff, of 561 eV, are the defaults of the DFT code.", "The remaining notes are on the crystal's structure and ground state.", "The magnetic order is undecided, since the lowest states are too close to rank with confidence."]}, "run_times": {"this_property": ["r²SCAN single point (24 atoms, 162 k-points, spin-polarised): 2.3 min on 16 vCPUs (Intel Xeon).", "NumPy and SciPy, dipolar sum over the spin density: 17 s on 16 vCPUs (Intel Xeon).", "r²SCAN single point with force-theorem magnetic anisotropy, continued from the converged state, 2 runs (24 atoms, 162 k-points, spin-polarised): 3.0 min and 15 min (1,296-point k-mesh for the non-self-consistent bands) on 16 vCPUs (Intel Xeon).", "Together these used 5.4 vCPU-hours."]}}